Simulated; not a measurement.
{"material": "amorphous B₄₆Si₃₁Zr₂₃ oxide", "nominal_atomic_percent": {"B": 16.61, "O": 63.9, "Si": 11.19, "Zr": 8.3}, "how_its_cells_were_made": "The learned potential PET-MAD-S 1.6 cooled 6 melts of about 97 atoms (starting temperature 4100 to 4400 K) at 110 to 120 K/ps, with its pressure corrected to DFT's, to 45% of their starting temperature, and then to 300 K in a few ps. VASP, in r²SCAN+rVV10 without spin, then relaxed each glass's atoms and volume at 0 K. Springs kept the hot anions from pairing. So fast a quench leaves more disorder than a real glass has, and the composition may really crystallise or unmix.", "cell": "Number 4 of 6. One cell's values scatter about the glass's.", "atoms_in_the_cell": {"B": 16, "O": 62, "Si": 11, "Zr": 8}, "structure": {"method": "A learned potential's quench, last relaxed in r²SCAN+rVV10 by our DFT code.", "cubic_cell_side_angstrom": 10.777, "positions_angstrom": {"B": [[7.99, 8.14, 5.24], [3.79, 9.69, 4.51], [1.32, 8.87, 3.72], [9.32, 8.94, 1.02], [5.6, 2.75, 3.29], [8.82, 6.0, 10.24], [10.5, 7.79, 5.59], [6.04, 7.03, 6.17], [1.58, 4.65, 1.59], [4.31, 2.96, 7.07], [2.52, 6.68, 3.68], [0.61, 7.15, 7.86], [10.09, 4.48, 2.7], [4.28, 2.54, 9.59], [6.14, 4.95, 7.5], [9.25, 2.12, 3.24]], "O": [[6.81, 8.19, 6.08], [0.8, 7.65, 9.13], [2.43, 9.46, 4.69], [7.95, 8.71, 0.96], [9.97, 7.86, 1.57], [8.98, 5.24, 2.9], [0.49, 5.13, 2.31], [8.32, 2.2, 7.03], [9.86, 10.03, 0.47], [5.55, 2.86, 9.91], [7.05, 0.4, 5.65], [6.08, 6.56, 2.45], [1.82, 7.67, 3.06], [8.58, 6.53, 8.99], [9.66, 3.63, 8.72], [4.44, 10.48, 5.43], [1.35, 10.46, 7.86], [6.36, 6.34, 7.35], [9.07, 8.13, 6.07], [8.33, 3.07, 0.2], [0.99, 2.51, 7.66], [8.75, 2.19, 4.51], [5.51, 1.49, 3.83], [2.07, 3.38, 1.73], [1.51, 1.42, 5.35], [4.86, 5.15, 0.69], [6.27, 2.96, 2.14], [4.49, 9.11, 3.48], [3.8, 2.67, 8.33], [7.39, 0.29, 10.53], [9.0, 1.1, 2.4], [5.0, 4.42, 6.98], [0.99, 3.14, 10.21], [7.77, 5.8, 0.34], [10.11, 5.83, 10.64], [3.54, 5.94, 3.01], [0.69, 4.01, 5.55], [10.5, 6.47, 5.12], [3.42, 2.06, 10.57], [5.15, 2.02, 6.46], [0.19, 8.78, 4.64], [3.11, 3.37, 6.17], [9.32, 9.29, 8.64], [7.98, 8.0, 3.94], [3.28, 10.32, 1.57], [7.12, 4.25, 8.12], [5.21, 6.59, 5.27], [9.09, 4.72, 6.44], [5.02, 3.79, 3.95], [4.04, 7.73, 1.23], [0.51, 8.07, 6.83], [10.1, 3.13, 2.79], [1.27, 0.97, 0.87], [6.59, 8.77, 9.46], [9.71, 0.21, 6.01], [2.41, 6.25, 4.95], [10.3, 1.16, 9.47], [2.09, 5.57, 0.72], [1.42, 9.12, 0.24], [0.5, 5.82, 7.55], [0.98, 9.9, 2.79], [5.68, 9.71, 1.13]], "Si": [[4.37, 9.19, 1.86], [2.01, 2.38, 0.45], [1.56, 2.79, 6.18], [6.84, 9.6, 0.04], [0.1, 2.61, 8.98], [8.54, 3.69, 7.57], [5.52, 0.92, 5.36], [8.47, 1.2, 5.76], [4.63, 6.3, 1.76], [1.68, 10.26, 1.41], [10.61, 5.25, 6.15]], "Zr": [[0.84, 10.42, 5.98], [6.52, 3.93, 0.46], [0.25, 9.87, 9.35], [0.78, 7.01, 0.43], [8.02, 6.84, 2.29], [7.9, 8.1, 8.1], [8.94, 1.27, 0.42], [4.02, 5.01, 5.06]]}}, "density": {"method": "The volume that VASP's r²SCAN+rVV10 gave after the learned potential's quench.", "known_error": "It was 4% from the measured density (root mean square) in 45 oxide glasses and dense films.", "g_per_cm3": 2.92}, "thermal_conductivity": {"method": "Calculated by the harmonic theory of Allen and Feldman, in r²SCAN+rVV10 without spin, by our plane-wave PAW DFT code. That relaxed the cell's atoms again at its volume, to 0.003 eV/Å, and found its force constants by perturbation theory, at 500 eV and Γ. They were interpolated to 4×4×4 wavevectors, with the long-ranged forces of the Born charges. A mode's diffusivity sums its couplings to the others by the heat flux, and we gave that sum's delta function a Gaussian's standard deviation of 1.6 meV, which is four spacings of the lower half of the modes. The modes have Bose–Einstein statistics, and the structure is frozen at every temperature. Anharmonicity, the long free paths of sound waves, any electrons' heat and a film's interfaces are left out.", "known_error": "It usually reads low, and it failed its check on films. For about 55 bulk oxide glasses at room temperature, it gave a median 0.8 of the measured value, and 0.65 to 1.1 for eight in ten. About a quarter of those were measured as diffusivities, which we multiplied by our own heat capacities. For 19 oxide and nitride films the median was 0.8 too, but that range was 0.5 to 1.6, and it predicted the changes between one laboratory's films no better than assuming none. In–Zn and In–Ga–Zn oxides read 0.45 to 0.75, and no oxide of Hf or Zr could be checked. Other temperatures are nearly unchecked, and the cold values can be much lower still, as Si₃N₄'s was at 100 K.", "at_300_k_w_per_m_k": 0.629, "along_x_y_and_z_at_300_k_w_per_m_k": [0.702, 0.615, 0.569], "by_temperature_w_per_m_k": {"100 K": 0.323, "150 K": 0.439, "200 K": 0.52, "250 K": 0.581, "300 K": 0.629, "400 K": 0.698, "500 K": 0.745, "600 K": 0.778}}, "dielectric_response": {"method": "Perturbation theory in r²SCAN+rVV10 by our DFT code, on a shifted 2×2×2 mesh, with the ions' part from the harmonic modes at Γ. One soft mode can dominate that part in a cell.", "known_error": "These weren't themselves checked against measurements. In 356 oxide cells both constants were a median 2% above those of a method in VASP, whose static constant erred by about 25% against measured oxides. That one was 1.6 to 1.8 times too high for five of nine films with much La or Zr, and only 0.4 to 0.6 of the four highest measured constants, those of Nb₂O₅, SrTa₂O₆, LaLuO₃ and a bismuth borate.", "electronic_dielectric_constant": 2.7, "static_dielectric_constant": 6.03, "mean_born_charges_e": {"B": 2.38, "O": -1.8, "Si": 3.42, "Zr": 4.47}}, "run_times": ["r²SCAN+rVV10 relaxation, perturbation theory with a field and Allen–Feldman sums in our DFT code (97 atoms): 426 s on 16 vCPUs (AMD EPYC)."]}